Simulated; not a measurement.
{"formula": "SrZr4(PO4)6", "space_group": "R-3", "property": "point defect", "of": {"defect": "O vacancy", "site": ["O", "18f", 0.0025, 0.1822, 0.0881]}, "method": {"name": "HSE06 supercell at one k-point, with the atoms held where r²SCAN left them after a search in PBEsol, and corrected for its size", "program": "VASP 6.6.1, with our DFT code for the band gap and the permittivities, and pydefect 0.10.1 for the correction", "known_error": "Seven anion vacancies' levels were 0.5 eV from measured ones on average."}, "notes": ["Only the nearest neighbours are listed, so longer bonds may be left out.", "The remaining notes are on the crystal's structure and ground state.", "The gap in r²SCAN is typically 20 to 30% too narrow, by our tests."], "caution": "Some of these results are doubtful; see the notes after them.", "structure": {"cell": {"a": 8.738, "c": 23.458}, "sites": [["Sr", "3a", 0, 0, 0], ["Zr", "6c", 0, 0, 0.1496], ["Zr", "6c", 0, 0, 0.3559], ["P", "18f", 0.0083, 0.2907, 0.7476], ["O", "18f", 0.0025, 0.1822, 0.0881], ["O", "18f", 0.0035, 0.8086, 0.1972], ["O", "18f", 0.0568, 0.2201, 0.4029], ["O", "18f", 0.0652, 0.2187, 0.6975]], "relaxed_in": "r²SCAN", "starting_structure": "a calculated one from the Materials Project"}, "values": {"host_band_gap_eV": 6.41, "stable_charges": [2, 0, -1], "transition_levels": [{"charges": "+2/0", "above_valence_band_eV": 3.25, "below_conduction_band_eV": 3.16}, {"charges": "0/-1", "above_valence_band_eV": 5.66, "below_conduction_band_eV": 0.76}]}, "ground_state": {"method": "r²SCAN", "program": "our DFT code", "energy_above_hull_meV_per_atom": 0, "magnetic_order": "none"}, "notes_on_the_results": {"notes": ["Charges from +2 to −2 were calculated, in a supercell of 105 atoms whose images lie 9.3 Å apart. There, at one mean-value k-point, away from Γ, VASP relaxed twelve defect structures with PBEsol, and then, with r²SCAN, the best at each charge that the defect held. A relaxation stops, often at its first step in the second functional, once it is predicted to gain under 4 meV more in the first or 8 meV in the second, and that gain is counted. One that runs out of steps may have up to 50 meV left. The size correction (after Kumagai and Oba) uses a static permittivity of 8.9 to 11.9 by axis. Of three sites it is on the one that is lowest at a charge of +2, by 1.00 and 1.27 eV in PBEsol. Its other charges were started only there, and on another site its levels may differ. Of the four sites that O has, only three were calculated.", "VASP then ran HSE06 on five of the defect's structures and on the perfect cell, with the atoms held. Those are the states that were stable in r²SCAN or might become so, and the hybrid hasn't tested any other charge. The valence-band top is the perfect cell's highest level, moved by r²SCAN's step from its k-point to the true top, and the gap of 6.4 eV is HSE06's by our DFT code.", "As the Fermi level rises through the gap, the defect's charge goes from +2 to 0, then −1. (+2/0) lies 3.25 eV above the valence-band top and 3.16 eV below the conduction-band bottom. It takes more than one electron at once (negative U), and there the charge +1 lies 0.66 eV higher. (0/−1) lies 5.66 eV above the valence-band top and 0.76 eV below the conduction-band bottom.", "Counting from the valence-band top, the study from r²SCAN's energies, in the same gap, has (+2/0) at 3.19 eV; (0/−1) at 5.65 eV.", "At a charge of +2, one P atom nearby moves 1.2 Å away from the site, and then has 4 O at 1.49 to 1.69 Å. At a charge of 0, its nearest P (at first 1.54 Å away) moves about 0.3 Å inwards. At a charge of −1, with one unpaired electron and 87% of the atoms' spin on one Zr, its nearest P (at first 1.54 Å away) moves about 0.3 Å inwards.", "In the study in r²SCAN, the last electron at a charge of −1 is bound hardly more deeply, if at all, than one that traps itself in the perfect crystal, which gains 0.99 eV with its self-interaction avoided. So it may belong or pass to the host, and that charge may not be stable. HSE06 often makes so wide a gap too narrow, by a few tenths of an eV or, in the widest, by over 2 eV, so levels may lie further from one edge or both than is given, and one just inside the true gap may be missed."]}, "run_times": {"this_property": ["Our DFT code, r²SCAN single point (35 atoms, 25 k-points): 13 s on 4 vCPUs (AMD EPYC).", "Our DFT code, HSE06 single point with band energies (35 atoms, 16 k-points, bands at 1 k-point): 96 s on 16 vCPUs (AMD EPYC).", "Our DFT code, r²SCAN single point with band energies (35 atoms, 50 k-points, bands at 4 k-points): 13 s on 16 vCPUs (AMD EPYC).", "Our DFT code, r²SCAN DFPT Γ-point phonons, permittivity and Born charges with their ground state (35 atoms, 25 k-points, further k-points of its own for the field's response): 83 s on 16 vCPUs (AMD EPYC).", "pydefect, finite-size charge corrections, 18 runs: 2 to 6 s each on 4 vCPUs, summing to 57 s.", "Its runs, timed or not, include those on the perfect crystal, and the semilocal search for the defect's structures."]}}